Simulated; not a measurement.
{"property": "core-level binding energies and their shifts (XPS)", "surface": "bare anatase TiO₂(101)", "species": "XeF2 (xenon difluoride), adsorbed whole. 1 of its F is bonded to 1 Ti of the surface.", "structure_from": "r²SCAN+rVV10 in our DFT code relaxed it, after a search with a learned potential. It's the lowest structure found in which the adsorbate stays whole, but the search also met a lower product of a reaction. In that functional it lies at -0.85 eV from the clean slab and the free adsorbate.", "series": ["Core levels after adsorption of fluorinating gases on bare anatase TiO₂(101), changing the gas", "Core levels after adsorption of XeF2 on bare oxides, changing the oxide"], "slab": "The slab was cut from the bulk crystal, with 4 corrugated layers, of which the lowest is held. Its back is bare and relaxed. Here its cell has 96 O, 48 Ti, Xe and 2 F in all, on 1.16 nm², which makes 0.86 of the added species per nm².", "definition": "A binding energy is the energy that takes one electron out of that atom's core shell, with the other electrons relaxed and the nuclei held, as in the main line of an X-ray photoelectron spectrum (XPS). It counts from the clean face's vacuum level, with the substrate's own lines held where they are on the clean face, as spectra are aligned in practice. A measured spectrum counts from the sample's Fermi level, and so lies several eV lower, so it's the distances between the lines here, the substrate's included, that compare with one. A shift is this line less the other, so that a positive one is a higher binding energy. Its initial-state part is the change in the depth of the shell's Kohn–Sham level without a hole, and its final-state part is the rest, which is negative where the hole is better screened. Satellites, multiplets and vibrations are left out.", "method": "Plane-wave PAW DFT in VASP 6.6.1, in r²SCAN, HSE06 and PBEsol, all on that one structure, with a cutoff of 450 eV, real-space projectors, Gaussian smearing of 0.05 eV, the Γ point, and the Coulomb kernel cut off across the vacuum. The PAW files are O, Ti_sv, Xe_GW and F. Each energy is the difference of two self-consistent total energies, with and without the hole (ΔSCF). The hole is spherical and has no spin, and the rest of the core is frozen. The runs have no spin. The electron leaves the slab. Our own classical correction turns the thin slab, with a hole in every cell, into a thick solid with one hole. It treats the hole as a charge in a layered dielectric (after Komsa and Pasquarello, Phys. Rev. Lett. 110, 095505, 2013), whose permittivity is the slab's own answer to a field in r²SCAN. With a hole the bands' fillings are held, with few or no empty bands, so VASP's warnings of too few bands and of their order are expected. The energy is minimised until a step gains under 3 meV, or for at most 16 steps (twice, if those still gain over 30), in PBEsol from the ground state's orbitals, and then in each other functional from the last one's. That aims at the state which grows out of the ground state, though where the hole pulls an empty level down, electrons can drift into it. Charges are Bader's, from critic2, and count the hole's own. They're only a rough guide to a shift, since a hole makes its atom's basin swell, and the border between two atoms of one element moves easily. So a species' gain of Bader electrons overstates what the hole draws from the slab, most of all where its atom is bonded to the surface. A bond here is a distance within about 0.4 Å of the sum of two covalent radii.", "scale": "The calculation gives only differences, so each functional is made to match one measured line of each element, which no shift depends on: F 1s at 694.31 eV in HF gas (as given by Beach, 1985); Xe 3d5/2 at 676.7 eV in Xe gas (as given by Schippers et al., 2014); Ti 2p3/2 at 453.8 eV from the Fermi level in titanium (as given by the X-Ray Data Booklet), with HSE06 made to match r²SCAN on TiCl4 gas instead; O 1s at 539.9 eV in H2O gas (as given by Ozaki et al., 2016). ", "known_errors": "Our lab check was on OH, water and small molecules on oxides, half of them on TiO₂. r²SCAN missed 14 measured shifts between two lines of one element in one sample by 0.30 eV on average, or 11% of their mean size (HSE06 by 0.31 eV and PBEsol by 0.29 eV), and by 1.1 at most, and had the right sign in 14 of the 14 of 0.2 eV or more. It missed 4 distances between lines of unlike elements by 0.34 eV on average, or 0.16% (HSE06 by 0.26 eV and PBEsol by 0.53 eV), and by 0.5 at most. That met our own marks. It had no case like this one, with such a species on this sort of substrate, so these values' errors may be larger. A transition metal's own line in a compound is less sure: r²SCAN missed 6 measured shifts of Ti, Cr, Fe and Co between gases by 0.45 eV on average, or 18% (HSE06 by 0.30 eV). The scale of Ti is set in a metallic crystal, and carries over to other materials less well. On such scales r²SCAN's binding energies of gases were off from measurements by -0.1 to +0.1 eV for Sn, -1.2 to -0.3 eV for Ti, -1.1 to -0.3 eV for Cr, +0.3 to +0.4 eV for Fe and +0.2 to +0.9 eV for Co (at most 0.3%), and no other element was tested. A distance between such a line and another element's has that error too, and shifts between like compounds should be surer. On the molecules by which we chose the PAW files, r²SCAN's shifts differed on average from those of all-electron PySCF, whose whole core relaxes, by 0.03 eV for F (3%; 8 molecules; 0.01 eV in the final-state part alone), 0.04 eV for Xe (1%; 2 molecules; 0.05 eV in the final-state part alone), 0.09 eV for Ti (3%; 3 molecules; 0.10 eV in the final-state part alone) and 0.03 eV for O (2%; 8 molecules; 0.05 eV in the final-state part alone). In tests on a few insulators and semiconductors, a line moved by 0.03 eV on average and 0.16 at most with the holes twice as far apart, at the same coverage (21 holes, in PBEsol); by 0.03 eV on average and 0.10 at most with a thicker slab (9 holes, in PBEsol); by 0.01 eV on average and 0.08 at most with a finer k-mesh (15 holes, in PBEsol); by 0.03 eV on average and 0.13 at most with a cutoff of 600 eV and exact projectors (9 holes, in r²SCAN). Between our thin slabs of one compound, the distance of the substrate's own lines from each other varies by up to about 0.4 eV (0.7 in SrTiO₃). No shift of a surface species from a free molecule was checked against measurements, and such a one also has the error of the face's vacuum level. The lines are for this coverage, and include the field of the species in the other cells. In three PBEsol tests outside metals, a quarter of the coverage moved a line by 0.14 to 0.37 eV, or 14 to 27% of the species' change to the vacuum level. A line also depends on its structure: bonds 0.02 Å shorter moved one molecule's Hf 4f by 0.22 eV.", "substrate": {"about": "Its own lines are of a hole on one atom near the clean slab's middle, which is only 6 Å under its outermost atoms, moved by their initial-state shifts to the mean of that element's atoms there.", "binding_energy_eV": {"Ti 2p3/2": {"r²SCAN": 463.4, "HSE06": 463.7, "PBEsol": 462.98}, "O 1s": {"r²SCAN": 535.58, "HSE06": 535.64, "PBEsol": 535.67}}, "electronic_permittivity_in_the_slab's_middle_in_r²SCAN": 5.3, "change_of_the_vacuum_level_from_the_clean_face's_in_r²SCAN_eV": -0.44}, "lines": [{"line": "F 1s", "atom": "F1", "which_is": "F in XeF2, bonded to Xe, and to Ti of the surface", "atoms_like_it_with_itself": 1, "bond_lengths_ang": {"Xe": [2.07], "surface Ti": [2.17]}, "height_over_the_clean_face's_outermost_heavy_atom_ang": 1.3, "doubt": "Its energy was slow to settle, probably as electrons drifted into a level that the hole pulls down. So every functional's value may include some or all of that transfer, and a measured line may be split, or lie higher. ", "binding_energy_eV": {"r²SCAN": 691.05, "HSE06": 691.03, "PBEsol": 691.04}, "shifts": [{"from": "free XeF2's F bonded to Xe", "eV": {"r²SCAN": -0.3, "HSE06": -0.19, "PBEsol": -0.42}, "initial-state_part_in_r²SCAN_eV": 1.2, "final-state_part_in_r²SCAN_eV": -1.5}], "in_r²SCAN": {"bader_charge_without_and_with_the_hole_e": [-0.65, -0.01], "species'_gain_of_bader_electrons_with_the_hole": 0.16, "correction_for_the_hole's_images_already_included_eV": 3.53}}, {"line": "Xe 3d5/2", "atom": "Xe2", "which_is": "Xe in XeF2, bonded to 2 F", "atoms_like_it_with_itself": 1, "bond_lengths_ang": {"F": [1.96, 2.07]}, "height_over_the_clean_face's_outermost_heavy_atom_ang": 2.4, "rerun": "So r²SCAN and HSE06 were run again from r²SCAN's own ground state, which stops sooner, with less of that transfer, and those are the values here. Where a transfer is real, the first value may be the better one. PBEsol's correction for the images takes the new dipole too. At first r²SCAN gave 677.99 eV.", "doubt": "Its energy was slow to settle, probably as electrons drifted into a level that the hole pulls down. So every functional's value may include some or all of that transfer, and a measured line may be split, or lie higher. ", "binding_energy_eV": {"r²SCAN": 678.36, "HSE06": 678.75, "PBEsol": 678.04}, "shifts": [{"from": "free XeF2's Xe bonded to 2 F", "eV": {"r²SCAN": -1.25, "HSE06": -1.08, "PBEsol": -1.44}, "initial-state_part_in_r²SCAN_eV": 0.7, "final-state_part_in_r²SCAN_eV": -1.95}], "in_r²SCAN": {"bader_charge_without_and_with_the_hole_e": [1.24, 1.54], "species'_gain_of_bader_electrons_with_the_hole": 0.44, "correction_for_the_hole's_images_already_included_eV": 3.44}}, {"line": "F 1s", "atom": "F3", "which_is": "F in XeF2, bonded to Xe", "atoms_like_it_with_itself": 1, "bond_lengths_ang": {"Xe": [1.96]}, "height_over_the_clean_face's_outermost_heavy_atom_ang": 3.4, "rerun": "So r²SCAN and HSE06 were run again from r²SCAN's own ground state, which stops sooner, with less of that transfer, and those are the values here. Where a transfer is real, the first value may be the better one. PBEsol's correction for the images takes the new dipole too. At first r²SCAN gave 690.67 eV.", "doubt": "Its energy was slow to settle, probably as electrons drifted into a level that the hole pulls down. So every functional's value may include some or all of that transfer, and a measured line may be split, or lie higher. ", "binding_energy_eV": {"r²SCAN": 690.94, "HSE06": 691.04, "PBEsol": 690.85}, "shifts": [{"from": "free XeF2's F bonded to Xe", "eV": {"r²SCAN": -0.4, "HSE06": -0.18, "PBEsol": -0.61}, "initial-state_part_in_r²SCAN_eV": 1.25, "final-state_part_in_r²SCAN_eV": -1.65}], "in_r²SCAN": {"bader_charge_without_and_with_the_hole_e": [-0.56, 0.05], "species'_gain_of_bader_electrons_with_the_hole": 0.33, "correction_for_the_hole's_images_already_included_eV": 3.62}}, {"line": "Ti 2p3/2", "atom": "Ti4", "which_is": "surface Ti bonded to 5 O, and to F of the species", "atoms_like_it_with_itself": 1, "bond_lengths_ang": {"O": [1.83, 1.83, 1.98, 1.98, 2.06], "species F": [2.17]}, "height_over_the_clean_face's_outermost_heavy_atom_ang": -0.7, "binding_energy_eV": {"r²SCAN": 463.47, "HSE06": 463.73, "PBEsol": 463.05}, "shifts": [{"from": "the substrate's own line", "eV": {"r²SCAN": 0.07, "HSE06": 0.03, "PBEsol": 0.07}, "initial-state_part_in_r²SCAN_eV": -0.15, "final-state_part_in_r²SCAN_eV": 0.22}], "in_r²SCAN": {"bader_charge_without_and_with_the_hole_e": [2.31, 2.11], "correction_for_the_hole's_images_already_included_eV": 3.06}}], "agreement_of_the_functionals": {"shifts_whose_sign_they_agree_on": 3, "shifts_whose_sign_they_disagree_on": 0, "other_shifts_within_0.1_eV_of_zero_in_one_or_more": 1, "their_mean_span": "0.26 eV, or 52% of the shifts' mean size"}, "clean_face's_top_atoms'_binding_energies_in_r²SCAN_eV": ["Ti bonded to 5 O, 0.9 Å deep: 463.26", "Ti bonded to 6 O, 1.4 Å deep: 463.46"], "structure": {"about": "In Å, with z along the outward normal. The atoms with lines are numbered, and the rest of the species and the slab's nearest atoms follow.", "cell_ang": [[11.325, 0.0, 0.0], [0.0, 10.247, 0.0], [0.0, 0.0, 27.0]], "atoms": ["F1 0.00 0.00 0.00", "Xe2 -0.01 -1.77 1.08", "F3 -0.02 -3.42 2.14", "Ti4 0.00 0.72 -2.05", "O 0.00 1.66 -3.62", "O 0.00 2.37 -1.27", "O -1.92 0.22 -1.99", "O 1.91 0.22 -1.99", "O 0.00 -1.23 -2.71", "Ti 0.00 3.49 -2.71", "Ti 1.88 -1.61 -2.76", "Ti -1.89 -1.61 -2.76", "O -1.90 -2.79 -1.33", "O 1.89 -2.79 -1.33"]}, "run_times": ["the ground state of a slab in VASP, in PBEsol and then r²SCAN and then HSE06, with its answer to a field (147 atoms): 4,436 s on 16 vCPUs (AMD EPYC).", "a core hole of a slab in VASP, in PBEsol and then r²SCAN and then HSE06, 4 runs (147 atoms): 3,291 to 4,016 s each on 16 vCPUs (AMD EPYC, Intel Xeon).", "a core hole of a slab in VASP, in r²SCAN and then HSE06, 2 runs (147 atoms): 4,391 to 4,662 s each on 16 vCPUs (AMD EPYC, Intel Xeon)."]}